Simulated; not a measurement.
{"formula": "BaAg2PdF6", "space_group": "C2/m", "property": "effective masses", "method": {"name": "r²SCAN without spin–orbit coupling or phonons, as the bare bands' conductivity masses, averaged over each edge's carriers at 300 K", "program": "The DFT code and BoltzTraP2 26.3.1", "known_error": "We have no test on bands as narrow as its holes', whose masses depend strongly on the functional, and whose real carriers often hop as small polarons."}, "notes": ["A carrier's mass is the harmonic mean over directions.", "The distance to the next band is the least at one k-point, among the states within 0.1 eV of the edge.", "Values are capped at 50 mₑ. A heavier mass is only rough, and the interpolation's noise can make it far too light.", "Coordinates of k are in the reciprocal axes of the conventional cell.", "The remaining notes are on the crystal's structure and ground state.", "r²SCAN puts Cu's and Ag's filled d levels too high, so such a compound's gap is typically 1 to 2 eV too narrow, and can close."], "caution": "Some of these results are doubtful; see the notes after them.", "structure": {"cell": {"a": 9.145, "b": 5.772, "c": 6.689, "beta": 114.13}, "sites": [["Ag", "4i", 0.213, 0, 0.6998], ["Ba", "2a", 0, 0, 0], ["Pd", "2d", 0, 0.5, 0.5], ["F", "4e", 0.25, 0.25, 0], ["F", "8j", 0.0815, 0.2552, 0.3659]], "relaxed_in": "r²SCAN", "starting_structure": "a calculated one from the Alexandria database"}, "values": {"electron_mass_mₑ": 3.0, "electron_masses_by_direction_mₑ": {"along b": 1.8, "along c": 2.2, "normal to the bc plane": "over 50"}, "electron_density_of_states_mass_mₑ": 6.4, "effective_density_of_conduction_states_at_300_K_per_cm3": 4.1e+20, "conduction_bottom_at": "near k = (0.04, 0.52, −0.5)", "distance_to_the_next_conduction_band_eV": 2.06, "hole_mass_mₑ": 5.1, "hole_masses_by_direction_mₑ": {"along b": 1.9, "along c": 31, "normal to the bc plane": "over 50"}, "hole_density_of_states_mass_mₑ": 7.8, "effective_density_of_valence_states_at_300_K_per_cm3": 5.5e+20, "valence_top_at": "zone-boundary point k = (0, 0, 0.5)", "distance_to_the_next_valence_band_eV": 0.43}, "ground_state": {"method": "r²SCAN", "program": "dft", "energy_above_hull_meV_per_atom": 66, "magnetic_order": "none"}, "notes_on_the_results": {"notes": ["Electrons, whose edge lies at a point near k = (0.04, 0.52, −0.5): 1.81 mₑ along b, 2.24 along c and 300 normal to the bc plane, with a harmonic mean of 2.99. Their density-of-states mass, with all bands and valleys, is 6.39 mₑ. At the edge's own wavevector, the next band lies 3.03 eV higher. Among the states within 0.1 eV of the edge, that vertical distance falls to about 2.06 eV.", "Holes, whose edge lies at the zone-boundary point k = (0, 0, 0.5): 1.86 mₑ along b, 30.9 along c and 50 normal to the bc plane, with a harmonic mean of 5.09. Their density-of-states mass, with all bands and valleys, is 7.80 mₑ. At the edge's own wavevector, the next band lies 0.54 eV lower. Among the states within 0.1 eV of the edge, that vertical distance falls to about 0.43 eV.", "The gap of these bands, 1.51 eV, is well under HSE06's with spin–orbit coupling, 3.26, so their edges may be other states than the real ones, or have other shapes."]}, "run_times": {"this_property": ["r²SCAN single point with band energies, 3 runs (10 atoms, 60 k-points): from 9 s (bands at 1 k-point) to 20 s (bands at 64 k-points) on 4 vCPUs (AMD EPYC), summing to 48 s.", "r²SCAN single point with band energies, 3 runs (10 atoms, 60 k-points): from 15 s to 17 s (both of those: bands at 320 k-points) on 16 vCPUs (AMD EPYC), summing to 49 s.", "BoltzTraP2, band interpolation and Boltzmann transport (10 atoms, 3 bands, 409 irreducible k-points): 6 s on 4 vCPUs (AMD EPYC).", "Together these used 17 vCPU-minutes."]}}